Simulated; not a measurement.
{"formula": "Ba3Ga2Al3", "space_group": "P6_3/mmc", "property": "electric field gradients and quadrupole couplings", "method": {"name": "r²SCAN", "program": "dft", "known_error": "In our tests on 74 crystals, 83 quadrupole couplings of various elements lay typically 10% from the measured ones, and within 25% four times in five, though small ones can be far off."}, "notes": ["The gradients are for atoms at rest. Vzz is the tensor's principal value of largest size. A coupling is the size of eQVzz/h, for the isotope's tabulated quadrupole moment Q (Stone, IAEA, INDC(NDS)-0833, 2021). A site's number counts its element's sites in the structure's order."], "caution": "Some of these results are doubtful; see the notes after them.", "structure": {"cell": {"a": 5.917, "c": 14.867}, "sites": [["Ba", "2a", 0, 0, 0], ["Ba", "4f", "1/3", "2/3", 0.1228], ["Ga", "4f", "1/3", "2/3", 0.6133], ["Al", "6h", 0.8388, 0.6776, 0.25]], "relaxed_in": "r²SCAN", "starting_structure": "a calculated one from the Materials Project"}, "values": {"sites": {"Ba1": {"Vzz_1e21_V_per_m2": -3.76, "asymmetry": 0.0, "isotope": "137Ba", "quadrupole_coupling_size_MHz": 21.5, "highest_NQR_line_MHz": 10.7}, "Ba2": {"Vzz_1e21_V_per_m2": 2.09, "asymmetry": 0.0, "isotope": "137Ba", "quadrupole_coupling_size_MHz": 11.9, "highest_NQR_line_MHz": 5.97}, "Ga": {"Vzz_1e21_V_per_m2": -3.34, "asymmetry": 0.0, "isotope": "69Ga", "quadrupole_coupling_size_MHz": 13.8, "highest_NQR_line_MHz": 6.9}, "Al": {"Vzz_1e21_V_per_m2": 0.89, "asymmetry": 0.24, "Vzz_axis": "at right angles to c", "isotope": "27Al", "quadrupole_coupling_size_MHz": 3.16, "highest_NQR_line_MHz": 0.936}}}, "ground_state": {"method": "r²SCAN", "program": "dft", "energy_above_hull_meV_per_atom": 0, "magnetic_order": "none"}, "notes_on_the_results": {"notes": ["By Löwdin's projections, Al's p orbital along the axis of Vzz holds 0.64 electrons, and the two across it 0.73 each on average. These counts move charge from anions to cations, so they compare only between sites with like neighbours, and to about 0.03 electron. So small an imbalance says little about the gradient.", "At Ba1, Ba2 and Ga, a coarser mesh of k-points may change the gradient by up to a quarter, or by 0.04 × 10²¹ V/m² where it is small."]}, "run_times": {"this_property": ["r²SCAN single point with electric field gradients, 2 runs (16 atoms): 12 s (324 k-points) and 19 s (605 k-points) on 16 vCPUs (AMD EPYC).", "r²SCAN single point (16 atoms, 324 k-points): 7 s on 16 vCPUs (AMD EPYC).", "Together these used 10 vCPU-minutes."]}}